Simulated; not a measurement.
{"reaction": "Mg(triaz)2 → Mg(triaz) + triaz", "what": "Loss of triaz from bis(1,3-diisopropyltriazenido)magnesium as a radical, in the gas", "ligands": {"triaz": "1,3-diisopropyltriazenido"}, "about": "Each species is calculated as one uncharged molecule in vacuum, in its lowest form found, whatever its form in a real solid, liquid or vapour. Molecules are chosen to fill series, and some have never been made.", "series": ["Loss of triaz from M(triaz)2 as a radical, in the gas", "Loss of X from MgX2 as a radical, in the gas"], "method": {"program": "The DFT code, in Gaussian basis sets, with all electrons and scalar relativity (X2C).", "structures": "Shapes, conformers and spins were searched with the learned potential OrbMol-v2. The lowest few of each spin were then relaxed in PBE0-D3(BJ), which also gave the harmonic vibrations. That used x2c-TZVPPall on C and H, and the energies' basis on other atoms.", "energies": "Single points on those structures, each with a search for lower electronic states, in x2c-TZVPPall (quadruple zeta from K on) with added diffuse functions, and with no counterpoise correction. Open shells are unrestricted, and so is a singlet where that lowers it. Each species has the spin that is lowest in ωB97M-V, which is the main method. ωB97M(2) is a double hybrid.", "thermal_terms": "An ideal gas at 1 bar, of rigid rotors with PBE0-D3(BJ)'s unscaled harmonic vibrations. The entropy of modes under about 100 cm⁻¹ is damped by Grimme's formula. Only one conformer counts, so entropies and free energies of floppy molecules are rough. All the methods share these terms, and the spin–orbit shift.", "charges_and_bond_orders": "Intrinsic charges and spin populations come from the DFT code's own form of intrinsic atomic orbitals, and bond orders are Wiberg–Mayer indices in similar orbitals.", "spin_orbit_coupling": "Only degenerate radicals' first-order lowering is counted, from their PBE0 orbitals, or for a free atom from the DFT code's built-in PBE atom."}, "check_against_measurements": "This reaction counts as unchecked, as the check had too few cases like it. On 36 measured main-group bond enthalpies (nearly all to H, halogens or alkyls, and none of them to Ga or In), ωB97M-V is off by a mean of 10 kJ/mol (3.1%), and passes the marks that were set beforehand.", "check_of_the_search": "Of 139 random reactions that were searched again, with 2.5 times the effort and other random starts, 0 of 263 species and 2 of 32 saddles came out over 4 kJ/mol lower. The largest fall in a barrier was 41 kJ/mol (13%). The reaction enthalpies moved by a mean of 0.1 kJ/mol (0.04%). That leaves out 1 whose repeat hadn't ended.", "products_less_reactants": {"enthalpy_at_298_K_kJ_per_mol": {"ωB97M-V": 436.8, "PBE0-D3(BJ)": 403.5, "r²SCAN-D4": 393.1, "ωB97M(2)": 423.2}, "agreement": "The 4 values agree on its sign. They span 44 kJ/mol, or 10% of ωB97M-V's.", "its_parts_kJ_per_mol": {"ωB97M-V electronic energy": 445.1, "spin–orbit shift": 0.0, "PBE0-D3(BJ) zero-point energy": -8.0, "heating to 298 K": -0.3}, "PBE0-D3(BJ)_entropy_at_298_K_J_per_mol_K": 210, "ωB97M-V_Gibbs_energy_at_1_bar_kJ_per_mol": {"298 K": 374, "500 K": 328, "700 K": 283}, "D3(BJ)_dispersion's_part_of_PBE0's_value_kJ_per_mol": 18.6}, "the_broken_bond_in_PBE0-D3(BJ)": {"ligand": "triaz", "binds": "by 2 of its 2 possible donor atoms", "distances_Å": {"Mg–N": [2.059, 2.06]}, "sum_of_those_bonds'_orders": 0.42, "ligand's_intrinsic_charge_e": -0.73, "ligand's_Bader_charge_e": -0.85, "electronic_energy_to_part_the_unrelaxed_fragments_kJ_per_mol": 441, "their_relaxation_afterwards_kJ_per_mol": {"the rest": -1, "the ligand": -30}}, "ceilings_on_the_rate": {"method": "A rough ceiling, as no path was searched: the equilibrium constant, times the rate at which the two products would rejoin if every collision of hard spheres 5 Å across did so, and at most kT/h. A barrier to rejoining, a change of spin or the need to line up makes the real rate lower, perhaps by powers of ten. It's the forward rate alone, in the high-pressure limit, so a small molecule at a reactor's pressure can be far slower, and a surface far faster. The rates aren't checked against measurements, and an error of 10 kJ/mol changes one 8-fold at 300 °C. The methods share their entropies, whose error can be tenfold too, and isn't in the spread.", "200 °C": {"log10_of_the_rate_per_s": {"ωB97M-V": -27.3, "PBE0-D3(BJ)": -23.6, "r²SCAN-D4": -22.5, "ωB97M(2)": -25.8}, "spread_across_methods_in_powers_of_ten": 4.8, "in_ωB97M-V": {"set_by": "the products' parting", "ΔH_kJ_per_mol": 435, "log10_of_the_prefactor_of_exp(−ΔH/RT)_per_s": 20.7}}, "300 °C": {"log10_of_the_rate_per_s": {"ωB97M-V": -18.8, "PBE0-D3(BJ)": -15.8, "r²SCAN-D4": -14.8, "ωB97M(2)": -17.5}, "spread_across_methods_in_powers_of_ten": 4.0, "in_ωB97M-V": {"set_by": "the products' parting", "ΔH_kJ_per_mol": 434, "log10_of_the_prefactor_of_exp(−ΔH/RT)_per_s": 20.7}}, "400 °C": {"log10_of_the_rate_per_s": {"ωB97M-V": -12.8, "PBE0-D3(BJ)": -10.2, "r²SCAN-D4": -9.4, "ωB97M(2)": -11.8}, "spread_across_methods_in_powers_of_ten": 3.4, "in_ωB97M-V": {"set_by": "the products' parting", "ΔH_kJ_per_mol": 432, "log10_of_the_prefactor_of_exp(−ΔH/RT)_per_s": 20.7}}}, "species": [{"species": "Mg(triaz)2", "name": "bis(1,3-diisopropyltriazenido)magnesium", "formula": "C12H28MgN6", "spin": "singlet", "starts_relaxed": {"by the learned potential": 48, "by DFT, until clearly higher": 2}, "in_PBE0-D3(BJ)": {"bonds_to_the_centre": [{"ligand": "triaz", "count": 2, "binds": "by 2 of its 2 possible donor atoms", "distances_Å": {"Mg–N": [2.059, 2.06]}, "sum_of_those_bonds'_orders": 0.42, "ligand's_intrinsic_charge_e": -0.73}], "angles_degrees": {"N–Mg–N": [63, 137]}, "centre's_charge_e": {"intrinsic": 1.45, "Bader": 1.71}, "dipole_moment_D": 0.0, "highest_filled_level_eV": -6.01, "orbital_gap_eV": 5.53, "zero_point_energy_kJ_per_mol": 1072.3, "entropy_at_298_K_J_per_mol_K": 692, "strongest_harmonic_infrared_bands_[cm⁻¹,km/mol]": [[1356, 253], [1403, 423], [1424, 1036], [3043, 221], [3119, 270]], "atoms_Å": "Mg 0.000 0.000 0.000; C -1.635 -3.569 0.660; C -0.469 -3.358 -0.294; C 0.828 -3.900 0.289; N -0.325 -1.948 -0.584; N -0.431 -1.622 -1.825; N -0.286 -0.355 -2.008; C -0.400 0.095 -3.378; C 0.885 0.793 -3.796; C -1.602 1.018 -3.519; H -1.465 -3.027 1.594; H -1.756 -4.627 0.901; H -2.565 -3.205 0.221; H -0.679 -3.870 -1.240; H 1.081 -3.370 1.211; H 1.652 -3.770 -0.414; H 0.738 -4.962 0.524; H -0.551 -0.790 -4.005; H 1.078 1.654 -3.150; H 1.737 0.115 -3.720; H 0.819 1.152 -4.825; H -2.522 0.499 -3.245; H -1.700 1.378 -4.545; H -1.493 1.887 -2.865; C 3.426 2.023 0.381; C 2.713 1.353 1.546; C 3.443 0.095 1.991; N 1.358 1.020 1.165; N 0.431 1.622 1.825; N -0.746 1.285 1.427; C -1.847 1.911 2.126; C -2.664 0.854 2.854; C -2.703 2.690 1.139; H 4.455 2.274 0.644; H 2.911 2.939 0.087; H 3.451 1.356 -0.485; H 2.657 2.054 2.385; H 3.469 -0.638 1.180; H 4.473 0.320 2.274; H 2.942 -0.363 2.845; H -1.420 2.604 2.859; H -3.061 0.124 2.144; H -3.507 1.305 3.381; H -2.047 0.321 3.580; H -2.117 3.465 0.644; H -3.548 3.164 1.644; H -3.102 2.022 0.371"}}, {"species": "Mg(triaz)", "name": "(1,3-diisopropyltriazenido)magnesium", "formula": "C6H14MgN3", "spin": "doublet", "⟨S²⟩_in_ωB97M-V": 0.751, "starts_relaxed": {"by the learned potential": 32, "by DFT, until clearly higher": 3}, "in_PBE0-D3(BJ)": {"bonds_to_the_centre": [{"ligand": "triaz", "count": 1, "binds": "by 2 of its 2 possible donor atoms", "distances_Å": {"Mg–N": [2.09, 2.09]}, "sum_of_those_bonds'_orders": 0.41, "ligand's_intrinsic_charge_e": -0.8}], "angles_degrees": {"N–Mg–N": [62]}, "centre's_charge_e": {"intrinsic": 0.8, "Bader": 0.86}, "centre's_intrinsic_spin_population": 0.8, "dipole_moment_D": 0.6, "highest_filled_level_eV": -4.43, "orbital_gap_eV": 2.79, "zero_point_energy_kJ_per_mol": 535.2, "entropy_at_298_K_J_per_mol_K": 463, "strongest_harmonic_infrared_bands_[cm⁻¹,km/mol]": [[1356, 138], [1403, 209], [1420, 376], [3043, 111], [3121, 129]], "atoms_Å": "Mg 0.000 0.000 0.000; C 1.915 -2.654 -2.323; C 1.755 -2.833 -0.821; C 3.068 -2.592 -0.091; N 0.741 -1.927 -0.323; N -0.274 -2.483 0.236; N -1.133 -1.627 0.662; C -2.311 -2.183 1.293; C -3.546 -1.861 0.466; C -2.437 -1.645 2.710; H 2.680 -3.327 -2.716; H 2.217 -1.629 -2.555; H 0.977 -2.858 -2.840; H 1.412 -3.852 -0.614; H 3.846 -3.265 -0.457; H 3.409 -1.565 -0.249; H 2.951 -2.750 0.982; H -2.178 -3.270 1.331; H -3.675 -0.778 0.379; H -4.445 -2.271 0.930; H -3.458 -2.274 -0.540; H -3.323 -2.050 3.202; H -1.561 -1.907 3.305; H -2.527 -0.555 2.697"}}, {"species": "triaz", "name": "the neutral radical of the 1,3-diisopropyltriazenido ligand", "formula": "C6H14N3", "smiles": "CC(C)[N]N=NC(C)C", "spin": "doublet", "⟨S²⟩_in_ωB97M-V": 0.764}], "run_times": ["search over shapes, conformers and spins, with the learned potential OrbMol-v2, 3 runs (23 to 47 atoms): 96 to 769 s each on 4 vCPUs (AMD EPYC).", "PBE0-D3(BJ) relaxations and vibrations, in the DFT code (47 atoms): 1,273 s on 16 vCPUs (Intel Xeon).", "single points in four functionals, with PBE0's charges and bond orders, in the DFT code (47 atoms): 620 s on 16 vCPUs (AMD EPYC).", "PBE0-D3(BJ) relaxations and vibrations, in the DFT code, 2 runs (23 to 24 atoms): 204 to 531 s each on 8 vCPUs (AMD EPYC).", "single points in four functionals, with PBE0's charges and bond orders, in the DFT code, 2 runs (23 to 24 atoms): 75 to 161 s each on 8 vCPUs (AMD EPYC).", "PBE0-D3(BJ) single points of the two unrelaxed fragments, in the DFT code (23 atoms): 19 s on 16 vCPUs (AMD EPYC)."]}